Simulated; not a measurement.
{"formula": "LiErO2", "space_group": "P2_1/c", "property": "large polarons", "method": {"name": "r²SCAN, by Fröhlich's model and Feynman's solution of it, from the band masses, the Born charges and the vibrations at Γ", "program": "our DFT code", "known_error": "In our tests on six simple semiconductors and halides, the electrons' coupling lay within 20% of the value that follows from measurements in five (listed by Devreese, arXiv:cond-mat/0004497) and was half of it in CuCl (whose measured phonon we took from memory), and holes, edges of d or f bands and compounds of Pb, Bi or Po weren't tested; none of those tests used our PAW files with 4f in the core."}, "notes": ["With 4f held in the core, the band edges are those of the other electrons, and the real crystal may have a 4f level between them.", "Masses are in electron masses, at the polar phonons' energy from each band edge, and α is the Fröhlich coupling. The model leaves out short-range forces, which can trap a carrier whatever its α.", "Here k is in the reciprocal vectors of the cell that is given.", "The remaining notes are on the crystal's structure and ground state.", "A real form can lie above another if it is made at high pressure or temperature. DFT can also misrank two forms, as r²SCAN puts rutile above anatase, and hcp Co above bcc.", "Er is calculated as trivalent, with its 4f electrons held in the core, so their moment and levels are left out. Its PAW file is pslibrary's, regenerated with an added f projector that was set by agreement with VASP.", "The gap in r²SCAN is usually too narrow, but the 4f levels that are left out, above all Pr's and Tb's, can really lie inside a wide gap, and make the real one narrower still."], "caution": "The crystal's structure or ground state is in some doubt; see the notes after the results.", "values": {"electron_frohlich_coupling": 2.01, "electron_polaron_binding_meV": 146, "electron_polaron_mass_m_e": 0.7, "hole_frohlich_coupling": 4.59, "hole_polaron_binding_meV": 340, "hole_polaron_mass_m_e": null, "mean_longitudinal_polar_phonon_meV": 70}, "structure": {"cell": {"a": 6.078, "b": 6.09, "c": 6.158, "beta": 119.01}, "sites": [["Li", "4e", 0.2115, 0.1543, 0.4395], ["Er", "4e", 0.2653, 0.6302, 0.5198], ["O", "4e", 0.0453, 0.6091, 0.7361], ["O", "4e", 0.4906, 0.1692, 0.1596]], "relaxed_in": "r²SCAN", "starting_structure": "a measured one from the Crystallography Open Database"}, "ground_state": {"method": "r²SCAN", "program": "our DFT code", "energy_above_hull_meV_per_atom": 13, "magnetic_order_without_4f_moments": "none"}, "notes_on_the_results": {"notes": ["ε∞ is 3.47 and ε₀ is 13.1, and 1/ε∞ − 1/ε₀, as a mean over directions, is 0.210. The longitudinal polar modes that screen most lie between 46 and 87 meV.", "Electrons, at Γ: the conductivity mass is 0.47, and α uses ⟨√m⟩² = 0.47. Summed over the polar modes, α is 2.01, and with a mean phonon of 71 meV the length √(ħ/2mω) is 10.8 Å. The polaron is bound by 146 meV, and its mass is 0.70.", "Holes, at a point near k = (0.19, 0, −0.23): the conductivity mass is 1.9, and α uses ⟨√m⟩² = 2.3. Summed over the polar modes, α is 4.59, and with a mean phonon of 69 meV the length √(ħ/2mω) is 4.9 Å. The polaron is bound by 340 meV, and its mass is 9.4. With the band's anisotropy, the coupling adds to the polaron's mass, to first order, as α = 5.95 would in a round band. By direction and band, the masses run from about 0.85 to 17 or more, so one mass stands for them only roughly. The polaron's mass counts as no value, since at so strong a coupling it rises steeply with any error in α, and the carrier may trap itself. The conductivity mass and the polaron's mass are unsure, since they depend on how the band is interpolated and averaged between the calculated directions. Another valley at the zone-boundary point k = (0, 0.5, 0.5), 0.08 eV further from the gap, is left out.", "Each band within 0.12 eV of an edge is calculated out to 0.4 Å⁻¹ from it, and interpolated smoothly between the calculated directions. The conductivity mass is from the carriers' mean squared speed in those bands, by Boltzmann's weights. Their kT is set to two fifths of the phonons' energy, so that a parabolic band's current would be carried at that energy.", "For the coupling and the range of masses, a band is taken as a parabola in each direction, which understates α and the polaron's mass where it flattens further out. Where it doesn't reach the phonons' energy, the parabola is fitted where it comes nearest to that, and is rough. In the coupling, a split-off band counts by its Boltzmann factor at 300 K, or is left out if it's over 0.04 eV away and flat in some direction. A polaron's mass is the conductivity mass times the factor that Feynman's whole solution gives for the ellipsoid that best fits its band.", "The remaining notes are on the crystal's structure and ground state.", "The crystal lies 13 meV per atom above another structure of this formula, one built by analogy with a form of LiDyO₂, in space group Pnma."]}, "run_times": {"this_property": ["Our DFT code, r²SCAN DFPT Γ-point phonons, permittivity and Born charges with their ground state (16 atoms, 48 k-points, 4×4×4 k-mesh for the field's response in a reduced basis, 128-point k-mesh for the sum of the electric susceptibility): 1.9 min on 16 vCPUs (AMD EPYC).", "Our DFT code, r²SCAN single point with band energies, 2 runs (16 atoms, 48 k-points): 9 s (bands at 197 k-points) and 11 s (bands at 105 k-points) on 16 vCPUs.", "Our DFT code, r²SCAN single point with band energies, 4 runs (16 atoms, 48 k-points): from 12 s (bands at 1 k-point) to 19 s (bands at 16 k-points) on 4 vCPUs (Intel Xeon), summing to 68 s.", "Our DFT code, r²SCAN single point with band energies, 8 runs (16 atoms, 48 k-points): from 4 s (bands at 15 k-points) to 14 s (bands at 21 k-points) on 16 vCPUs (Intel Xeon), summing to 56 s.", "Together these used 55 vCPU-minutes."]}}